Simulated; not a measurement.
{"formula": "Na2MoBr6", "space_group": "R-3", "property": "magnetic ground state among collinear orders", "method": {"name": "r²SCAN+U+rVV10 (U = 2.7 eV on Mo)", "program": "dft", "known_error": "On oxides and halides with a U in our tests, it told rightly whether a magnet has a net moment or is an antiferromagnet in 158 of 184, missed measured ordered moments by 0.3 μB on average, and gave an order to 10 of 11 that really have none. Its competing phases and elements may have used any of our builds. Put on one zero, their energies agreed within 0.13 meV per atom in nine of ten, but about one magnetic run in fifty ended in another state."}, "notes": ["The moments are spins alone, and a site's is that within a sphere whose radius is about 0.4 of its atom's shortest bond. That holds only a third to three quarters of a 4d or 5d ion's spin."], "caution": "Some of these results are doubtful; see the notes after them.", "structure": {"cell": {"a": 7.049, "c": 17.986}, "sites": [["Na", "6c", 0, 0, 0.3194], ["Mo", "3a", 0, 0, 0], ["Br", "18f", 0.0255, 0.3078, 0.0833]], "relaxed_in": "r²SCAN+U+rVV10 (U = 2.7 eV on Mo)", "starting_structure": "a calculated one, made by putting other elements into a structure from the Materials Project or the Crystallography Open Database and relaxing it with the learned potential PET-OMat"}, "values": {"magnetic_order": "ferromagnetic", "kind_of_order_is_decided_in_this_method": true, "net_moment_μB_per_formula_unit": 2.0, "magnetisation_T": 0.09, "site_moments_μB": {"Mo": 1.65}, "list_of_orders": [{"order": "parallel spins", "energy_meV_per_magnetic_atom": 0}, {"order": "spins opposed in 2/3 of the Mo–Mo pairs at 7.05 Å and 1/3 at 7.25 Å", "energy_meV_per_magnetic_atom": 2.5}, {"order": "spins opposed in 2/3 of the Mo–Mo pairs at 7.05 Å and half at 7.25 Å", "energy_meV_per_magnetic_atom": 3.3}, {"order": "spins opposed in 2/3 of the Mo–Mo pairs at 7.05 Å and 2/3 at 7.25 Å", "energy_meV_per_magnetic_atom": 4.0}]}, "ground_state": {"method": "r²SCAN+U+rVV10", "program": "dft", "energy_above_hull_meV_per_atom": 49}, "notes_on_the_results": {"notes": ["By their coarse meshes of k-points, the list's energies can be several meV off.", "Another structure of this formula, one from Alexandria in space group P2_1/c, lies 13 meV per atom below the crystal.", "This is the lowest state found from ten collinear starts. The list's distances and energies, per Mo, are from rougher runs with fewer k-points, on the structure relaxed from parallel spins. With the full k-points, and relaxed only where that promised a gain, the best other state lies 2.5 meV per Mo higher. The list leaves out further states, from +4.6 up.", "The electrons with a U may settle in several states, and this is the lowest that a search found in this cell.", "The gap in r²SCAN+U+rVV10 may be too narrow, but a U on Mo or W can also open a gap in a crystal that is really a metal."]}}